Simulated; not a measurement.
{"material": "amorphous SiO₂/largely crystalline HfO₂ with an oxide layer of 75% V and 25% W", "family": "dipole layers between amorphous silica and largely crystalline hafnia", "design": {"dopant": "W", "codopant": "V", "share": 75}, "added_cations_1e14_per_cm2": {"V": 5.44, "W": 1.81}, "method": "Learned potentials made this structure. NEP89 quenched the two films, and PET-MAD relaxed them, and then, with every mass set to 25 u, melted the middle of the stack at 5000 K, held it at 3200 K for 4.5 ps, cooled it to 1400 K in 9 ps and then to 100 K, and relaxed it. r²SCAN at 500 eV (PAW, Γ point, dipole correction) then relaxed it for up to 12 steps, towards 0.12 eV/Å. Atoms tagged 0 stayed where the potentials put them, and those tagged 2 moved as one body. The undoped stacks' and crystalline oxides' values were calculated beforehand in the DFT code, with the same PAW files. A threshold shift is the vacuum step of a blank, which is the same stack with a layer of HfO₂, less this stack's.", "check_against_measurements": "This method missed its check: for six elements, differences between mean shifts were 0.32 V off, where 0.25 was allowed and predicting no change gives 0.44. That supports a large change's direction, and not its size. The other quantities are unchecked. No measured shift was compared for V. No measured shift was compared for W.", "limits": "There is no silicon channel, gate metal or fixed charge, and the layer was put at the interface by hand. The potentials have no explicit long-range electrostatics. PET-MAD's energies favour large dipoles more than r²SCAN's do, so it probably exaggerates differences between layers. The slab's free faces can set its gap. The melt's height is fixed by an assumed volume for each oxide, which the added thickness mostly repeats.", "note": "This is one small glass. Its step scatters from glass to glass by 0.6 to 1.2 V, depending on the layer, so only the mean of many is a prediction. A state's shares are as the DFT code divides it among the atoms, and another division would give other shares.", "zero_of_the_shifts": "The blank only adds HfO₂ to HfO₂, which should shift nothing, yet its vacuum step lies 0.26 ± 0.05 V from that of the stack with no layer, for an unknown cause. So the zero of these shifts is unsure by about that much, and those from the blank were mostly more negative than the measured ones. This layer's mean shift is negative from the blank and positive from the stack with no layer, so the calculation doesn't show which way it moves a threshold.", "threshold_shift_of_all_cells_V": {"mean": -0.19, "standard_error": 0.072, "cells": 119, "mean_from_the_stack_with_no_layer": 0.081}, "r2SCAN": {"vacuum_step_hafnia_less_silica_eV": -1.888, "slab_gap_eV": 1.66, "highest_filled_state_shares": {"O": 0.93, "Si": 0.0, "Hf": 0.06, "V": 0.01, "W": 0.0}, "lowest_empty_state_shares": {"O": 0.27, "Si": 0.0, "Hf": 0.02, "V": 0.6, "W": 0.11}, "threshold_shift_V": 0.913, "largest_force_left_eV_per_angstrom": 0.082, "dopants": {"V": {"effective_coordination_number": 3.89, "oxygen_bond_angstrom": 1.722, "share_of_its_oxygens_on_Si": 0.04, "share_of_its_oxygens_on_Hf": 0.75}, "W": {"effective_coordination_number": 4.54, "oxygen_bond_angstrom": 1.839, "share_of_its_oxygens_on_Si": 0.0, "share_of_its_oxygens_on_Hf": 0.64}}, "Si_O_Si_bridges": 46, "oxygens_on_one_Si": 4, "O_O_bonds": 0}, "structure_from_the_learned_potentials": {"cell_angstrom": [10.5, 10.5, 30.0], "elements": "O O O O O O Si O Si Si Si O O O O O Si Si Si O O O O O O Si Si Si O O O Si O O O O Si O O O O Si O O O O Si Si O O Si Si O O Si O O O O O Si Si Si Si O O O Si O O O Si O O Hf O O Hf O Hf O O O Hf O Hf O O O O Hf O Hf Hf Hf Hf O O O O O O Hf O O O Hf O Hf O O O O Hf O O Hf Hf O O O Hf O O Hf O Hf O O O Hf Hf O O O Hf Hf O O O O Hf O O O O O O V O O O O O O O O W V O O V O O V O V O O W O V O", "tags": "10111001101101000101001001100010000101111001000010001111001111100101010121112212222122111221211121121122211112112222121221122112211122122111222111111111111111111111111111111", "positions_angstrom": [[8.205, 2.625, 9.716], [5.072, 6.774, 6.355], [5.684, 5.898, 9.732], [7.705, 4.465, 11.402], [0.28, 8.546, 11.777], [7.881, 7.636, 6.018], [1.552, 8.604, 6.36], [6.354, 8.399, 10.744], [4.105, 5.506, 9.704], [4.148, 9.952, 6.193], [8.918, 0.759, 12.539], [3.563, 6.678, 10.742], [2.979, 3.093, 6.262], [1.702, 3.179, 12.213], [3.766, 5.393, 8.085], [9.77, 1.144, 8.45], [4.413, 2.364, 6.494], [6.908, 9.867, 11.129], [8.202, 1.289, 8.853], [3.558, 4.119, 10.378], [1.189, 4.68, 7.844], [5.832, 3.13, 6.186], [7.078, 3.974, 16.81], [2.469, 7.542, 7.225], [9.342, 5.638, 5.297], [0.484, 6.982, 11.434], [4.848, 1.447, 11.254], [9.357, 4.074, 5.743], [6.7, 7.83, 8.209], [0.802, 9.751, 7.224], [0.892, 6.68, 9.86], [0.252, 5.694, 8.705], [4.373, 0.968, 5.645], [9.897, 6.681, 7.704], [2.63, 5.498, 5.762], [8.113, 6.676, 9.986], [3.447, 0.871, 8.647], [7.937, 2.038, 12.327], [0.984, 9.867, 9.77], [5.893, 2.557, 10.69], [9.694, 6.115, 11.875], [7.42, 2.819, 6.466], [1.883, 1.278, 8.464], [3.648, 7.667, 13.334], [0.444, 3.66, 5.655], [4.423, 2.023, 8.082], [1.805, 4.212, 6.387], [0.62, 0.262, 8.463], [8.013, 9.901, 12.338], [3.784, 10.035, 7.785], [9.432, 7.019, 6.164], [6.34, 7.835, 6.632], [5.674, 0.185, 11.793], [9.767, 4.758, 9.606], [6.647, 7.204, 9.683], [1.603, 6.428, 12.442], [8.34, 2.939, 5.057], [7.462, 1.465, 7.399], [1.719, 0.207, 12.414], [3.811, 0.796, 10.202], [3.214, 3.662, 11.935], [8.8, 5.43, 10.722], [3.2, 6.462, 12.323], [3.541, 6.37, 6.81], [8.438, 3.956, 7.141], [7.499, 0.096, 9.752], [2.795, 9.296, 5.488], [7.412, 2.919, 11.075], [5.598, 9.187, 6.068], [9.958, 0.641, 11.29], [0.24, 7.899, 5.621], [0.684, 10.057, 11.344], [7.736, 3.035, 22.924], [0.516, 2.93, 19.823], [2.477, 6.604, 20.703], [1.913, 9.456, 17.699], [7.736, 10.036, 22.925], [3.898, 1.282, 23.422], [7.325, 1.138, 17.289], [1.232, 6.531, 24.517], [7.78, 1.284, 24.882], [10.264, 6.533, 23.123], [10.263, 3.032, 23.125], [7.288, 3.144, 20.834], [2.527, 4.781, 24.893], [1.233, 3.031, 24.517], [7.979, 9.698, 18.964], [3.72, 8.19, 21.384], [8.909, 1.222, 21.082], [7.78, 4.783, 24.88], [6.487, 3.03, 24.511], [8.536, 3.096, 19.087], [9.15, 4.782, 23.409], [2.321, 3.371, 20.922], [2.648, 5.74, 17.363], [7.329, 9.779, 20.918], [0.086, 1.281, 24.938], [3.608, 4.855, 21.297], [8.889, 4.655, 21.243], [5.34, 1.28, 24.943], [8.691, 8.308, 21.343], [3.955, 10.078, 19.326], [1.233, 10.03, 24.518], [0.086, 4.782, 24.939], [2.486, 6.535, 22.936], [6.416, 4.838, 21.114], [10.22, 4.836, 19.734], [1.337, 8.234, 20.525], [4.509, 1.562, 19.43], [10.262, 10.031, 23.126], [6.255, 8.194, 20.601], [3.497, 1.373, 21.229], [5.011, 10.031, 23.13], [6.486, 6.53, 24.511], [2.527, 1.284, 24.894], [5.339, 8.28, 24.942], [3.764, 8.861, 17.681], [9.15, 1.282, 23.41], [0.948, 0.55, 20.668], [2.485, 3.036, 22.934], [7.737, 6.535, 22.924], [7.402, 6.585, 20.79], [3.342, 7.348, 16.192], [2.528, 8.284, 24.891], [3.899, 8.281, 23.42], [1.22, 1.071, 15.839], [0.41, 9.856, 16.55], [5.34, 4.781, 24.942], [7.779, 8.283, 24.879], [1.348, 5.807, 15.736], [2.555, 9.722, 20.839], [1.254, 1.788, 13.576], [0.085, 8.28, 24.939], [5.011, 3.031, 23.13], [1.674, 3.665, 16.909], [6.487, 10.03, 24.512], [9.15, 8.281, 23.409], [6.308, 5.867, 18.717], [6.281, 1.203, 20.599], [5.706, 9.472, 17.06], [5.011, 6.53, 23.128], [3.898, 4.781, 23.421], [2.485, 10.037, 22.935], [3.683, 9.677, 15.344], [3.705, 4.982, 12.792], [10.283, 7.788, 17.259], [3.518, 7.16, 18.719], [8.864, 6.466, 19.227], [5.825, 4.516, 17.958], [9.874, 0.985, 13.81], [9.951, 4.968, 17.674], [9.168, 5.797, 15.626], [4.337, 4.698, 17.151], [2.937, 2.488, 14.784], [7.676, 7.71, 17.126], [0.239, 3.585, 14.388], [5.885, 3.178, 19.073], [7.478, 9.618, 17.274], [2.513, 2.183, 16.358], [9.419, 2.806, 16.442], [4.055, 2.321, 12.35], [8.105, 2.673, 17.418], [1.525, 5.694, 18.981], [10.165, 0.64, 18.325], [10.244, 1.327, 19.863], [8.842, 9.836, 16.116], [2.897, 8.371, 14.805], [1.235, 8.791, 14.993], [3.252, 3.041, 19.268], [0.025, 4.591, 15.816], [3.752, 1.494, 17.29], [9.096, 6.687, 17.415], [1.064, 5.028, 21.226]]}, "structure_after_r2SCAN": {"cell_angstrom": [10.5, 10.5, 30.0], "elements": "O O O O O O Si O Si Si Si O O O O O Si Si Si O O O O O O Si Si Si O O O Si O O O O Si O O O O Si O O O O Si Si O O Si Si O O Si O O O O O Si Si Si Si O O O Si O O O Si O O Hf O O Hf O Hf O O O Hf O Hf O O O O Hf O Hf Hf Hf Hf O O O O O O Hf O O O Hf O Hf O O O O Hf O O Hf Hf O O O Hf O O Hf O Hf O O O Hf Hf O O O Hf Hf O O O O Hf O O O O O O V O O O O O O O O W V O O V O O V O V O O W O V O", "tags": "10111001101101000101001001100010000101111001000010001111001111100101010121112212222122111221211121121122211112112222121221122112211122122111222111111111111111111111111111111", "positions_angstrom": [[8.214, 2.616, 9.725], [5.072, 6.774, 6.355], [5.706, 5.864, 9.719], [7.708, 4.449, 11.412], [0.196, 8.527, 11.745], [7.881, 7.636, 6.018], [1.552, 8.604, 6.36], [6.334, 8.382, 10.725], [4.129, 5.459, 9.685], [4.148, 9.952, 6.193], [8.918, 0.708, 12.538], [3.558, 6.623, 10.704], [2.979, 3.093, 6.262], [1.697, 3.09, 12.137], [3.766, 5.393, 8.085], [9.77, 1.144, 8.45], [4.413, 2.364, 6.494], [6.905, 9.844, 11.105], [8.202, 1.289, 8.853], [3.585, 4.066, 10.35], [1.189, 4.68, 7.844], [5.832, 3.13, 6.186], [7.035, 3.757, 16.69], [2.469, 7.542, 7.225], [9.342, 5.638, 5.297], [0.466, 6.97, 11.432], [4.858, 1.42, 11.248], [9.357, 4.074, 5.743], [6.7, 7.83, 8.209], [0.802, 9.751, 7.224], [0.891, 6.666, 9.867], [0.252, 5.694, 8.705], [4.373, 0.968, 5.645], [9.897, 6.681, 7.704], [2.63, 5.498, 5.762], [8.118, 6.68, 10.014], [3.447, 0.871, 8.647], [7.962, 2.007, 12.326], [0.973, 9.845, 9.752], [5.91, 2.527, 10.701], [9.705, 6.073, 11.887], [7.42, 2.819, 6.466], [1.883, 1.278, 8.464], [3.731, 7.6, 13.27], [0.444, 3.66, 5.655], [4.423, 2.023, 8.082], [1.805, 4.212, 6.387], [0.62, 0.262, 8.463], [8.016, 9.862, 12.302], [3.784, 10.035, 7.785], [9.432, 7.019, 6.164], [6.34, 7.835, 6.632], [5.681, 0.158, 11.789], [9.761, 4.757, 9.6], [6.651, 7.184, 9.675], [1.613, 6.483, 12.445], [8.34, 2.939, 5.057], [7.462, 1.465, 7.399], [1.749, 0.105, 12.381], [3.816, 0.779, 10.199], [3.204, 3.605, 11.894], [8.8, 5.416, 10.727], [3.204, 6.416, 12.277], [3.541, 6.37, 6.81], [8.438, 3.956, 7.141], [7.503, 0.084, 9.741], [2.795, 9.296, 5.488], [7.425, 2.901, 11.087], [5.598, 9.187, 6.068], [9.989, 0.646, 11.307], [0.24, 7.899, 5.621], [0.673, 10.012, 11.32], [7.622, 2.743, 22.808], [0.414, 2.673, 19.704], [2.394, 6.332, 20.585], [1.826, 9.227, 17.574], [7.622, 9.744, 22.808], [3.784, 0.989, 23.305], [7.264, 0.908, 17.14], [1.118, 6.238, 24.4], [7.666, 0.991, 24.765], [10.15, 6.24, 23.006], [10.149, 2.74, 23.008], [7.204, 2.862, 20.718], [2.413, 4.489, 24.776], [1.118, 2.738, 24.4], [7.886, 9.459, 18.843], [3.623, 7.913, 21.263], [8.83, 0.958, 20.957], [7.665, 4.49, 24.763], [6.373, 2.738, 24.394], [8.457, 2.813, 18.95], [9.036, 4.489, 23.292], [2.221, 3.086, 20.801], [2.599, 5.543, 17.249], [7.227, 9.475, 20.798], [-0.028, 0.989, 24.821], [3.502, 4.566, 21.177], [8.792, 4.372, 21.115], [5.226, 0.988, 24.826], [8.579, 8.018, 21.222], [3.859, 9.82, 19.214], [1.119, 9.738, 24.401], [-0.028, 4.49, 24.822], [2.372, 6.242, 22.819], [6.315, 4.537, 21.015], [10.142, 4.6, 19.619], [1.242, 7.955, 20.409], [4.429, 1.289, 19.33], [10.148, 9.738, 23.009], [6.157, 7.906, 20.47], [3.41, 1.094, 21.124], [4.896, 9.738, 23.013], [6.372, 6.237, 24.394], [2.413, 0.992, 24.777], [5.225, 7.987, 24.826], [3.691, 8.66, 17.548], [9.036, 0.989, 23.293], [0.863, 0.289, 20.517], [2.371, 2.743, 22.817], [7.623, 6.242, 22.807], [7.298, 6.289, 20.666], [3.265, 7.163, 16.049], [2.413, 7.991, 24.774], [3.785, 7.988, 23.303], [1.2, 0.872, 15.781], [0.336, 9.644, 16.422], [5.226, 4.488, 24.825], [7.665, 7.99, 24.762], [1.256, 5.623, 15.674], [2.458, 9.44, 20.723], [1.246, 1.692, 13.499], [-0.029, 7.987, 24.822], [4.897, 2.738, 23.013], [1.61, 3.449, 16.8], [6.373, 9.737, 24.395], [9.036, 7.988, 23.292], [6.244, 5.596, 18.639], [6.199, 0.936, 20.484], [5.638, 9.245, 16.926], [4.897, 6.238, 23.011], [3.784, 4.488, 23.304], [2.371, 9.745, 22.818], [3.608, 9.544, 15.295], [3.645, 4.927, 12.767], [10.188, 7.566, 17.162], [3.444, 6.943, 18.573], [8.782, 6.216, 19.126], [5.758, 4.266, 17.838], [9.87, 0.855, 13.818], [9.875, 4.747, 17.573], [9.08, 5.592, 15.528], [4.273, 4.468, 17.03], [2.908, 2.308, 14.702], [7.599, 7.478, 17.012], [0.182, 3.448, 14.258], [5.797, 2.929, 18.938], [7.406, 9.41, 17.147], [2.476, 1.979, 16.281], [9.387, 2.592, 16.325], [4.066, 2.291, 12.345], [8.048, 2.448, 17.275], [1.471, 5.43, 18.86], [10.066, 0.39, 18.19], [10.146, 1.073, 19.731], [8.768, 9.578, 15.978], [2.858, 8.24, 14.698], [1.182, 8.614, 14.852], [3.159, 2.752, 19.155], [-0.057, 4.395, 15.72], [3.713, 1.246, 17.191], [9.002, 6.463, 17.309], [0.97, 4.766, 21.104]]}, "run_times": ["melt and quench of 2 cells with the learned potential PET-MAD, 64 runs (173 atoms): 3,516 to 6,441 s each on 4 vCPUs (AMD EPYC).", "r²SCAN relaxation, 128 runs (173 atoms): 107 to 1,546 s each on 16 vCPUs (AMD EPYC, Intel Xeon).", "HSE06 single point, 4 runs (173 atoms): 647 to 3,188 s each on 16 vCPUs (AMD EPYC, Intel Xeon)."]}